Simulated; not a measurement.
{"reaction": "Ti(MeCp)(OMe)3 → Ti(MeCp)(OMe)2 + OMe", "what": "Loss of OMe from trimethoxo(methylcyclopentadienyl)titanium as a radical, in the gas", "ligands": {"MeCp": "methylcyclopentadienyl", "OMe": "methoxo"}, "about": "Each species is calculated as one uncharged molecule in vacuum, in its lowest form found, whatever its form in a real solid, liquid or vapour. Molecules are chosen to fill series, and some have never been made.", "series": ["Loss of OMe from M(MeCp)(OMe)3 as a radical, in the gas", "Loss of X from Ti(MeCp)X3 as a radical, in the gas", "Loss of OMe from Ti(OMe)3Z as a radical, in the gas"], "method": {"program": "The DFT code, in Gaussian basis sets, with all electrons and scalar relativity (X2C).", "structures": "Shapes, conformers and spins were searched with the learned potential OrbMol-v2. The lowest few of each spin were then relaxed in PBE0-D3(BJ), which also gave the harmonic vibrations. That used x2c-TZVPPall on C and H, and the energies' basis on other atoms.", "energies": "Single points on those structures, each with a search for lower electronic states, in x2c-TZVPPall (quadruple zeta from K on) with added diffuse functions, and with no counterpoise correction. Open shells are unrestricted, and so is a singlet where that lowers it. Each species has the spin that is lowest in ωB97M-V, which is the main method. ωB97M(2) is a double hybrid. Its second-order term can fail badly for a partly filled d shell, above all in the first row.", "CCSD(T)": "On restricted Hartree–Fock orbitals, in x2c-TZVPPall, plus MP2's change on going to x2c-QZVPPall with added diffuse functions. Hf to Hg instead have cc-pwCVTZ-PP and cc-pwCVQZ-PP, with core potentials. The valence is correlated, with any shells just under it, and the rest is frozen. It isn't extrapolated to a complete basis.", "thermal_terms": "An ideal gas at 1 bar, of rigid rotors with PBE0-D3(BJ)'s unscaled harmonic vibrations. The entropy of modes under about 100 cm⁻¹ is damped by Grimme's formula. Only one conformer counts, so entropies and free energies of floppy molecules are rough. All the methods share these terms, and the spin–orbit shift.", "charges_and_bond_orders": "Intrinsic charges and spin populations come from the DFT code's own form of intrinsic atomic orbitals, and bond orders are Wiberg–Mayer indices in similar orbitals.", "spin_orbit_coupling": "Only degenerate radicals' first-order lowering is counted, from their PBE0 orbitals, or for a free atom from the DFT code's built-in PBE atom."}, "check_against_measurements": "This reaction counts as unchecked, as the check had too few cases like it. On 30 measured transition metals' bond enthalpies (nearly all to F, Cl or methyl, and none of them to Zr or Hf), ωB97M-V is off by a mean of 18 kJ/mol (4.8%), and passes the marks that were set beforehand.", "check_of_the_search": "Of 139 random reactions that were searched again, with 2.5 times the effort and other random starts, 0 of 263 species and 2 of 32 saddles came out over 4 kJ/mol lower. The largest fall in a barrier was 41 kJ/mol (13%). The reaction enthalpies moved by a mean of 0.1 kJ/mol (0.04%). That leaves out 1 whose repeat hadn't ended.", "doubts": ["Some of these results are doubtful; see the notes after them."], "products_less_reactants": {"enthalpy_at_298_K_kJ_per_mol": {"ωB97M-V": 333.6, "PBE0-D3(BJ)": 331.2, "r²SCAN-D4": 358.0, "ωB97M(2)": 361.8, "CCSD(T)": 367.4}, "agreement": "The 5 values agree on its sign. They span 36 kJ/mol, or 11% of ωB97M-V's.", "its_parts_kJ_per_mol": {"ωB97M-V electronic energy": 348.0, "spin–orbit shift": -0.8, "PBE0-D3(BJ) zero-point energy": -15.4, "heating to 298 K": 1.8}, "PBE0-D3(BJ)_entropy_at_298_K_J_per_mol_K": 181, "ωB97M-V_Gibbs_energy_at_1_bar_kJ_per_mol": {"298 K": 280, "500 K": 241, "700 K": 202}, "D3(BJ)_dispersion's_part_of_PBE0's_value_kJ_per_mol": 15.0}, "the_broken_bond_in_PBE0-D3(BJ)": {"ligand": "OMe", "distances_Å": {"Ti–O": 1.834}, "bond_order": 0.89, "relaxed_force_constant_N_per_m": 306, "ligand's_intrinsic_charge_e": -0.4, "ligand's_Bader_charge_e": -0.59, "electronic_energy_to_part_the_unrelaxed_fragments_kJ_per_mol": 402, "their_relaxation_afterwards_kJ_per_mol": {"the rest": -51, "the ligand": -5}}, "ceilings_on_the_rate": {"method": "A rough ceiling, as no path was searched: the equilibrium constant, times the rate at which the two products would rejoin if every collision of hard spheres 5 Å across did so, and at most kT/h. A barrier to rejoining, a change of spin or the need to line up makes the real rate lower, perhaps by powers of ten. It's the forward rate alone, in the high-pressure limit, so a small molecule at a reactor's pressure can be far slower, and a surface far faster. The rates aren't checked against measurements, and an error of 10 kJ/mol changes one 8-fold at 300 °C. The methods share their entropies, whose error can be tenfold too, and isn't in the spread.", "200 °C": {"log10_of_the_rate_per_s": {"ωB97M-V": -17.3, "PBE0-D3(BJ)": -17.0, "r²SCAN-D4": -20.0, "ωB97M(2)": -20.4, "CCSD(T)": -21.0}, "spread_across_methods_in_powers_of_ten": 4.0, "in_ωB97M-V": {"set_by": "the products' parting", "ΔH_kJ_per_mol": 332, "log10_of_the_prefactor_of_exp(−ΔH/RT)_per_s": 19.4}}, "300 °C": {"log10_of_the_rate_per_s": {"ωB97M-V": -10.8, "PBE0-D3(BJ)": -10.6, "r²SCAN-D4": -13.1, "ωB97M(2)": -13.4, "CCSD(T)": -13.9}, "spread_across_methods_in_powers_of_ten": 3.3, "in_ωB97M-V": {"set_by": "the products' parting", "ΔH_kJ_per_mol": 332, "log10_of_the_prefactor_of_exp(−ΔH/RT)_per_s": 19.4}}, "400 °C": {"log10_of_the_rate_per_s": {"ωB97M-V": -6.3, "PBE0-D3(BJ)": -6.1, "r²SCAN-D4": -8.2, "ωB97M(2)": -8.5, "CCSD(T)": -8.9}, "spread_across_methods_in_powers_of_ten": 2.8, "in_ωB97M-V": {"set_by": "the products' parting", "ΔH_kJ_per_mol": 331, "log10_of_the_prefactor_of_exp(−ΔH/RT)_per_s": 19.3}}}, "species": [{"species": "Ti(MeCp)(OMe)3", "name": "trimethoxo(methylcyclopentadienyl)titanium", "formula": "C9H16O3Ti", "spin": "singlet", "starts_relaxed": {"by the learned potential": 32, "by DFT, until clearly higher": 3}, "in_PBE0-D3(BJ)": {"bonds_to_the_centre": [{"ligand": "MeCp", "count": 1, "binds": "by 5 of its 5 possible donor atoms", "distances_Å": {"Ti–C": [2.367, 2.367, 2.379, 2.379, 2.415]}, "sum_of_those_bonds'_orders": 1.09, "ligand's_intrinsic_charge_e": -0.33}, {"ligand": "OMe", "count": 2, "distances_Å": {"Ti–O": 1.8}, "bond_order": 0.98, "relaxed_force_constant_N_per_m": 319, "ligand's_intrinsic_charge_e": -0.35}, {"ligand": "OMe", "count": 1, "distances_Å": {"Ti–O": 1.834}, "bond_order": 0.89, "relaxed_force_constant_N_per_m": 306, "ligand's_intrinsic_charge_e": -0.4}], "angles_degrees": {"MeCp–Ti–O": [111, 117], "O–Ti–O": [103, 104]}, "centre's_charge_e": {"intrinsic": 1.44, "Bader": 2.18}, "dipole_moment_D": 0.92, "highest_filled_level_eV": -6.73, "orbital_gap_eV": 6.04, "zero_point_energy_kJ_per_mol": 623.2, "entropy_at_298_K_J_per_mol_K": 553, "strongest_harmonic_infrared_bands_[cm⁻¹,km/mol]": [[612, 160], [1115, 226], [1194, 546], [2992, 318], [3053, 152]], "atoms_Å": "Ti 0.000 0.000 0.000; C -1.929 -1.392 -0.023; C -1.763 -0.991 1.320; C -2.705 -0.161 2.116; C -0.528 -1.514 1.758; C 0.047 -2.259 0.704; C -0.821 -2.184 -0.399; H -2.757 -1.117 -0.660; H -2.172 0.424 2.865; H -3.247 0.536 1.478; H -3.432 -0.795 2.629; H -0.090 -1.348 2.731; H 1.005 -2.755 0.725; H -0.645 -2.611 -1.374; C -0.676 0.131 -2.976; O -0.002 0.291 -1.776; H -1.477 0.872 -3.077; H 0.015 0.259 -3.815; H -1.126 -0.867 -3.055; C 2.725 -0.156 1.377; O 1.733 0.151 0.460; H 2.699 0.535 2.228; H 3.710 -0.080 0.906; H 2.612 -1.175 1.766; C -0.280 2.804 0.390; O -0.760 1.523 0.682; H 0.756 2.931 0.729; H -0.306 3.006 -0.688; H -0.901 3.550 0.895"}}, {"species": "Ti(MeCp)(OMe)2", "name": "dimethoxo(methylcyclopentadienyl)titanium", "formula": "C8H13O2Ti", "spin": "doublet", "⟨S²⟩_in_ωB97M-V": 0.753, "starts_relaxed": {"by the learned potential": 36, "by DFT, until clearly higher": 2}, "in_PBE0-D3(BJ)": {"bonds_to_the_centre": [{"ligand": "MeCp", "count": 1, "binds": "by 5 of its 5 possible donor atoms", "distances_Å": {"Ti–C": [2.335, 2.338, 2.348, 2.371, 2.392]}, "sum_of_those_bonds'_orders": 1.08, "ligand's_intrinsic_charge_e": -0.42}, {"ligand": "OMe", "count": 2, "distances_Å": {"Ti–O": 1.804}, "bond_order": 0.96, "relaxed_force_constant_N_per_m": 357, "ligand's_intrinsic_charge_e": -0.4}], "angles_degrees": {"MeCp–Ti–O": [121, 124], "O–Ti–O": [115]}, "centre's_charge_e": {"intrinsic": 1.23, "Bader": 1.82}, "centre's_intrinsic_spin_population": 1.05, "dipole_moment_D": 0.99, "highest_filled_level_eV": -5.14, "orbital_gap_eV": 4.39, "zero_point_energy_kJ_per_mol": 512.3, "entropy_at_298_K_J_per_mol_K": 502, "strongest_harmonic_infrared_bands_[cm⁻¹,km/mol]": [[603, 120], [1209, 742], [1229, 159], [2988, 242], [3048, 141]], "atoms_Å": "Ti 0.000 0.000 0.000; C 1.249 1.988 -0.011; C -0.078 2.372 0.297; C -0.953 3.257 -0.523; C -0.411 1.768 1.526; C 0.698 1.019 1.984; C 1.733 1.173 1.037; H 1.798 2.284 -0.893; H -2.007 3.013 -0.387; H -0.722 3.172 -1.586; H -0.817 4.304 -0.239; H -1.373 1.834 2.013; H 0.748 0.449 2.900; H 2.705 0.706 1.079; C 2.240 -2.081 -0.687; O 1.077 -1.354 -0.514; H 2.157 -3.061 -0.205; H 2.439 -2.245 -1.751; H 3.107 -1.563 -0.256; C -3.086 0.109 -0.471; O -1.743 -0.217 -0.434; H -3.337 0.878 0.272; H -3.367 0.489 -1.460; H -3.703 -0.772 -0.262"}}, {"species": "OMe", "name": "methoxyl radical", "formula": "CH3O", "smiles": "C[O]", "spin": "doublet", "⟨S²⟩_in_ωB97M-V": 0.754}], "notes_on_the_results": {"doubts": ["ωB97M-V's reaction energy is 34 kJ/mol below CCSD(T)'s 382 (both electronic), so the main value is unsure."]}, "run_times": ["search over shapes, conformers and spins, with the learned potential OrbMol-v2, 3 runs (5 to 29 atoms): 16 to 429 s each on 4 vCPUs (AMD EPYC).", "PBE0-D3(BJ) relaxations and vibrations, in the DFT code (29 atoms): 476 s on 16 vCPUs (AMD EPYC).", "single points in four functionals, with PBE0's charges and bond orders, in the DFT code (29 atoms): 197 s on 16 vCPUs (AMD EPYC).", "PBE0-D3(BJ) relaxations and vibrations, in the DFT code (24 atoms): 1,276 s on 8 vCPUs (AMD EPYC).", "single points in four functionals, with PBE0's charges and bond orders, in the DFT code (24 atoms): 525 s on 8 vCPUs (AMD EPYC).", "PBE0-D3(BJ) relaxations and vibrations, in the DFT code (5 atoms): 26 s on 4 vCPUs (AMD EPYC).", "single points in four functionals, with PBE0's charges and bond orders, in the DFT code (5 atoms): 17 s on 4 vCPUs (AMD EPYC).", "CCSD(T) in a triple-zeta basis, and MP2 in a quadruple-zeta one, in the DFT code, 2 runs (24 to 29 atoms): 79 to 111 s each on one H200.", "CCSD(T) in a triple-zeta basis, and MP2 in a quadruple-zeta one, in the DFT code (5 atoms): 16 s on 4 vCPUs (AMD EPYC).", "PBE0-D3(BJ) single points of the two unrelaxed fragments, in the DFT code (24 atoms): 23 s on 8 vCPUs (AMD EPYC)."]}